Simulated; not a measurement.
{"formula": "FeIr2Pt", "space_group": "C2/m", "property": "magnetic ground state among collinear orders", "method": {"name": "r²SCAN", "program": "dft", "known_error": "On metals of V to Ni other than oxides and halides in our tests, it told rightly whether a magnet has a net moment or is an antiferromagnet in 82 of 96, made strong magnets' net moments 14% too large on average, and gave moments to 13 of 22 that have no magnetic order. Its competing phases and elements may have used any of our builds. Put on one zero, their energies agreed within 0.13 meV per atom in nine of ten, but about one magnetic run in fifty ended in another state."}, "notes": ["The moments are spins alone, and a site's is that within a sphere whose radius is about 0.4 of its atom's shortest bond.", "The values with spin–orbit coupling rest on a further run, with no atom moved and the spins started along c. All the others leave it out.", "r²SCAN puts the magnetic metals Cr, Fe and Co too low in energy beside many of their compounds, so one that has been made can seem unstable, most of all where that element is among its competing phases.", "Plain r²SCAN's moments in the antiferromagnetic metals that we tested were about right where the measured ones are large, but 1 to 2 μB too high where those are about 2 μB or less. Plain r²SCAN also gives moments, small or large, to many metals that have no magnetic order."], "caution": "Some of these results are doubtful; see the notes after them.", "structure": {"cell": {"a": 8.987, "b": 2.719, "c": 4.69, "beta": 101.27}, "sites": [["Fe", "2a", 0, 0, 0], ["Ir", "4i", 0.2579, 0, 0.7588], ["Pt", "2d", 0, 0.5, 0.5]], "relaxed_in": "r²SCAN", "starting_structure": "a calculated one from the Alexandria database"}, "values": {"magnetic_order": "antiferromagnetic", "kind_of_order_is_decided_in_this_method": true, "net_moment_μB_per_formula_unit": 0.0, "site_moments_μB": {"Fe": [3.25, -3.25], "Ir": [0.07, -0.07]}, "with_spin_orbit": {"sizes_of_spin_moments_μB": {"Fe": 3.23}}, "without_it_on_the_same_k_points": {"sizes_of_spin_moments_μB": {"Fe": 3.24}}, "list_of_orders": [{"order": "the ground state's order (spins opposed in none of the Fe–Fe pairs at 2.72 Å, half at 4.69 Å and all at 4.71 Å)", "energy_meV_per_magnetic_atom": -73}, {"order": "spins opposed in none of the Fe–Fe pairs at 2.72 Å, none at 4.69 Å and all at 4.71 Å", "energy_meV_per_magnetic_atom": -47}, {"order": "spins opposed in none of the Fe–Fe pairs at 2.72 Å, all at 4.69 Å and all at 4.71 Å", "energy_meV_per_magnetic_atom": -31}, {"order": "spins opposed in half of the Fe–Fe pairs at 2.72 Å, 1/4 at 4.69 Å and none at 4.71 Å", "energy_meV_per_magnetic_atom": -11.7}, {"order": "spins opposed in all of the Fe–Fe pairs at 2.72 Å, half at 4.69 Å and none at 4.71 Å", "energy_meV_per_magnetic_atom": -6.9}, {"order": "parallel spins", "energy_meV_per_magnetic_atom": 0}]}, "ground_state": {"method": "r²SCAN", "program": "dft", "energy_above_hull_meV_per_atom": 73}, "notes_on_the_results": {"notes": ["By their coarse meshes of k-points, the list's energies can be several meV off.", "Spins are parallel out to 2.72 Å, and opposed in 2/3 of the Fe–Fe pairs at 4.69 Å and in all at 5.42 Å. The spins form (1 0 −1) layers 2.2 Å apart, two up and two down.", "This is the lowest state found from 11 collinear starts. The list's distances and energies, per Fe, are from rougher runs with fewer k-points, on the structure relaxed from parallel spins. With the two compared states relaxed and with the full k-points, this state lies 76 meV per Fe below parallel spins. The list leaves out further states, from +2.3 up."]}}